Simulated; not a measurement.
{"formula": "InAl2P3", "space_group": "Cc", "property": "refractive index and optical absorption", "method": {"name": "r²SCAN by independent particles, moved to HSE06's gap, without excitons, local fields, phonons or spin–orbit coupling", "program": "dft", "known_error": "In our tests on 54 crystals with direct gaps over 1.2 eV, it missed the refractive index measured below the gap by 3% on average, while Abbe numbers were about a quarter too high, and absorption near the edge was often only half the measured."}, "notes": ["The onsets share the error of HSE06's gap. In our tests on 150 semiconductors to which it gave 1 to 4 eV, HSE06 missed the measured gap by 0.3 eV on average, and was up to about 1 eV too narrow in ionic ones.", "Coordinates of k are in the reciprocal axes of the conventional cell.", "The remaining notes are on the crystal's structure and ground state.", "The gap in r²SCAN is typically 20 to 30% too narrow, by our tests."], "structure": {"cell": {"a": 6.87, "b": 11.917, "c": 6.865, "beta": 109.34}, "sites": [["In", "4a", 0, 0.0863, 0], ["Al", "4a", 0.0002, 0.4172, 1], ["Al", "4a", 0.0006, 0.2535, 0.5005], ["P", "4a", 0.1067, 0.4179, 0.3673], ["P", "4a", 0.1331, 0.2609, 0.869], ["P", "4a", 0.137, 0.093, 0.3906]], "relaxed_in": "r²SCAN", "starting_structure": "a calculated one from the Alexandria database"}, "values": {"refractive_index_at_long_wavelengths": 2.79, "electronic_permittivity": 7.81, "refractive_index_at_589_nm": 3.03, "refractive_index_at_589_nm_by_polarisation": {"at 18° from c": 3.01, "along b": 3.03, "at 37° from a": 3.04}, "birefringence_at_long_wavelengths": 0.023, "birefringence_at_589_nm": 0.032, "abbe_number": null, "onset_of_direct_absorption_at_1_per_μm_eV": 3.15, "onset_above_band_gap_eV": 0.83, "onset_of_direct_absorption_at_10_per_μm_eV": 3.58, "direct_absorption_at_589_nm_per_μm": 0, "efficiency_of_an_ideal_solar_cell_0.5_μm_thick_by_direct_absorption_percent": 2.4}, "ground_state": {"method": "r²SCAN", "program": "dft", "energy_above_hull_meV_per_atom": 3, "magnetic_order": "none"}, "notes_on_the_results": {"notes": ["Every transition is moved up by 0.36 eV, which makes the least direct gap 2.51 eV, as in HSE06. The band gap in HSE06 is 2.32 eV, and without phonons nothing is absorbed between the two.", "The transition across r²SCAN's least direct gap, at the zone-boundary point k = (0, 1, 0), is forbidden or nearly so: its Kane energy 2|p|²/m is under 0.01 eV. The first transition at that point whose mean Kane energy is 1 eV or more lies 1.32 eV higher.", "Direct absorption that is under 1 per μm, but can still matter in a thick piece, begins at the least direct gap of 2.51 eV.", "The polarisations' onsets lie close together: their spread, from where one reaches 1 per μm to where all do, is 0.06 eV.", "Up to 10 eV, the mean ε₂, smoothed, has a peak of 25 at 5.0 eV.", "The mean index rises by 0.1998 from 656 to 486 nm, for an Abbe number of 10.1, which doesn't count, since the crystal absorbs at or near those wavelengths.", "Sunlight (AM1.5G) offers 8.7 mA/cm² above the band gap of 2.32 eV, of which a film 500 nm thick on a mirror, with no reflection at its front, absorbs 1.3. With only the radiative loss of a perfect absorber with that gap, a film's efficiency would be 2.4%."]}, "run_times": {"this_property": ["HSE06 single point (12 atoms, 36 k-points): 38 s on 16 vCPUs (AMD EPYC).", "r²SCAN single point with independent-particle optics, 2 runs (12 atoms, 4×4×4 k-mesh): 20 s (1 k-point for the optics, 21 empty bands) and 9.3 min (51 empty bands) on 4 vCPUs (AMD EPYC).", "Together these used 49 vCPU-minutes."]}}